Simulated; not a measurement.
{"formula": "LaCuS2", "space_group": "P2_1/c", "property": "point defect", "of": {"defect": "interstitial Cu"}, "method": {"name": "HSE06 supercell at one k-point, with the atoms held where r²SCAN left them after a search in PBEsol, and corrected for its size", "program": "VASP 6.6.1, with our DFT code for the band gap and the permittivities, and pydefect 0.10.1 for the correction", "known_error": "This sort of defect wasn't checked systematically, but donors' levels deeper than 0.1 eV were 0.3 eV from measured ones on average, and anion vacancies' 0.5 eV."}, "notes": ["Charges from +3 to −1 were calculated, in a supercell of 48 atoms whose images lie 9.9 Å apart. There, at one mean-value k-point, away from Γ, VASP relaxed twelve defect structures with PBEsol, and then, with r²SCAN, the best at each charge that the defect held. A relaxation stops, often at its first step in the second functional, once it is predicted to gain under 4 meV more in the first or 8 meV in the second, and that gain is counted. One that runs out of steps may have up to 50 meV left. The size correction (after Kumagai and Oba) uses a static permittivity of 16.2 to 20.0 by axis.", "Only its likeliest places were calculated, so a lower one may have been missed. Only the nearest neighbours are listed, so longer bonds may be left out.", "A shallow level's depth isn't the hybrid's own, since the model takes its mass and permittivity from the study in r²SCAN.", "The remaining notes are on the crystal's structure and ground state.", "A real form can lie above another if it is made at high pressure or temperature. DFT can also misrank two forms, as r²SCAN puts rutile above anatase, and hcp Co above bcc.", "r²SCAN puts Cu's and Ag's filled d levels too high, so such a compound's gap is typically 0.6 to 1.1 eV too narrow, and can close."], "caution": "Some of these results are doubtful; see the notes after them.", "values": {"host_band_gap_eV": 2.19, "stable_charges": [1, 0], "transition_levels": [{"charges": "+1/0", "above_valence_band_eV": 2.17, "below_conduction_band_eV": 0.02, "kind": "shallow donor"}]}, "structure": {"cell": {"a": 6.618, "b": 7.311, "c": 6.929, "beta": 98.05}, "sites": [["La", "4e", 0.1898, 0.0534, 0.301], ["Cu", "4e", 0.4258, 0.6608, 0.4496], ["S", "4e", 0.092, 0.7261, 0.4984], ["S", "4e", 0.4156, 0.1173, 0.725]], "relaxed_in": "r²SCAN", "starting_structure": "a measured one from the Crystallography Open Database"}, "ground_state": {"method": "r²SCAN", "program": "our DFT code", "energy_above_hull_meV_per_atom": 12, "magnetic_order": "none"}, "notes_on_the_results": {"notes": ["VASP then ran HSE06 on three of the defect's structures and on the perfect cell, with the atoms held. Those are the states that were stable in r²SCAN or might become so, and the hybrid hasn't tested any other charge. The valence-band top is the perfect cell's highest level, moved by r²SCAN's step from its k-point to the true top, and the gap of 2.2 eV is HSE06's by our DFT code.", "As the Fermi level rises through the gap, the defect's charge goes from +1 to 0. (+1/0) is shallow: no deeper state of its electron was found, and a hydrogen-like model with a calculated band mass of 0.6 free-electron masses binds it by roughly 0.024 eV. No negative state was found to be stable in the gap (though −1 misses by only 0.02 eV).", "Counting from the valence-band top, the study from r²SCAN's energies, in the same gap, has (+1/−1) at 2.04 eV.", "At a charge of +1, it has 3 S at 2.21 to 2.26 Å and 1 Cu at 2.45 Å, and one Cu atom has moved 1.4 Å away from it.", "Where Cu has a partly filled d or f shell, its levels are less sure, since its structures and spins are r²SCAN's, and a hybrid too can misplace such a shell. Much of the conduction-band bottom lies on La, whose 4f levels r²SCAN misplaces, so the defect's levels are less sure than usual.", "The remaining notes are on the crystal's structure and ground state.", "The crystal lies 12 meV per atom above another structure of this formula, one from our own calculations in space group Pnma."]}, "run_times": {"this_property": ["Our DFT code, r²SCAN single point (16 atoms, 36 k-points): 17 s on 4 vCPUs (AMD EPYC).", "Our DFT code, HSE06 single point (16 atoms, 36 k-points): 2.6 min on 16 vCPUs (AMD EPYC).", "Our DFT code, r²SCAN single point with band energies (16 atoms, 60 k-points, bands at 4 k-points): 18 s on 4 vCPUs (AMD EPYC).", "Our DFT code, r²SCAN DFPT Γ-point phonons, permittivity and Born charges with their ground state (16 atoms, 48 k-points, 5×5×5 k-mesh for the density and further k-points of its own for the field's response): 2.1 min on 16 vCPUs (AMD EPYC).", "pydefect, finite-size charge corrections, 14 runs: 2 to 4 s each on 4 vCPUs (AMD EPYC), summing to 33 s.", "Its runs, timed or not, include those on the perfect crystal, and the semilocal search for the defect's structures."]}}